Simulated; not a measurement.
{"formula": "ScMgZn", "space_group": "P6_3/mmc", "property": "electric field gradients and quadrupole couplings", "method": {"name": "r²SCAN", "program": "dft", "known_error": "In our tests on 74 crystals, 83 quadrupole couplings of various elements lay typically 10% from the measured ones, and within 25% four times in five, though small ones can be far off."}, "notes": ["The gradients are for atoms at rest. Vzz is the tensor's principal value of largest size. A coupling is the size of eQVzz/h, for the isotope's tabulated quadrupole moment Q (Stone, IAEA, INDC(NDS)-0833, 2021)."], "caution": "Some of these results are doubtful; see the notes after them.", "structure": {"cell": {"a": 4.779, "c": 5.835}, "sites": [["Sc", "2c", "1/3", "2/3", 0.25], ["Mg", "2a", 0, 0, 0], ["Zn", "2d", "1/3", "2/3", 0.75]], "relaxed_in": "r²SCAN", "starting_structure": "a calculated one from the Alexandria database"}, "values": {"sites": {"Sc": {"Vzz_1e21_V_per_m2": -0.58, "asymmetry": 0.0, "Vzz_axis": "along c (towards a neighbouring Zn)", "isotope": "45Sc", "quadrupole_coupling_size_MHz": 3.11, "highest_NQR_line_MHz": 0.665}, "Mg": {"Vzz_1e21_V_per_m2": 0.06, "asymmetry": 0.0, "isotope": "25Mg", "quadrupole_coupling_size_MHz": 0.285, "highest_NQR_line_MHz": 0.086}, "Zn": {"Vzz_1e21_V_per_m2": -0.34, "asymmetry": 0.0, "isotope": "67Zn", "quadrupole_coupling_size_MHz": 1.0, "highest_NQR_line_MHz": 0.3}}}, "ground_state": {"method": "r²SCAN", "program": "dft", "energy_above_hull_meV_per_atom": 7, "magnetic_order": "none"}, "notes_on_the_results": {"notes": ["At Mg and Zn, a coarser mesh of k-points may change the gradient by up to a quarter, or by 0.04 × 10²¹ V/m² where it is small.", "The remaining notes are on the crystal's structure and ground state.", "Learned potentials relaxed some other structures of this formula and put them higher, and DFT didn't calculate them, so one may still be lower."]}, "run_times": {"this_property": ["r²SCAN single point with electric field gradients, 2 runs (6 atoms): 19 s (1,859 k-points) and 21 s (4,046 k-points) on 4 vCPUs (AMD EPYC)."]}}